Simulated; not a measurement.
{"formula": "Mo2Ni3Si", "space_group": "Amm2", "property": "relaxed structure and formation energy", "method": {"name": "r²SCAN", "program": "dft", "known_error": "On magnetic metals in our tests, it missed measured formation enthalpies by 0.08 eV per atom and volumes by 2% on average. Its competing phases and elements may have used any of our builds. Put on one zero, their energies agreed within 0.13 meV per atom in nine of ten, but about one magnetic run in fifty ended in another state."}, "notes": ["A learned potential took the relaxation's first steps, and DFT finished it. No distortion of lower symmetry was looked for, except any that an order of spins or orbitals brings, so the crystal may be unstable against one.", "The hull is built from a list of measured and predicted phases of these elements, in the same method. Most of those were relaxed by a learned potential and then loosely by DFT, which in a few left the potential's cell as it was.", "In our tests the cohesive energies of 22 transition metals missed by 0.4 eV per atom on average, and a compound carries its elements' errors in proportion.", "The states at the Fermi level are averaged over about 0.1 eV.", "A label such as Mo1 counts that element's sites, in the structure's order.", "The formation energy is relative to bcc Mo, ferromagnetic fcc Ni and diamond Si.", "The relaxed crystal is itself among the listed phases, one from the Materials Project."], "caution": "Some of these results are doubtful; see the notes after them.", "structure": {"cell": {"a": 7.546, "b": 4.746, "c": 8.071}, "sites": [["Mo", "4c", 0.183, 0, 0], ["Mo", "4c", 0.3113, 0, 0.3288], ["Ni", "2a", 0, 0, 0.4955], ["Ni", "2b", 0.5, 0, 0.8481], ["Ni", "4c", 0.2586, 0, 0.6595], ["Ni", "4d", 0, 0.2469, 0.2494], ["Si", "4e", 0.5, 0.2471, 0.0848]], "relaxed_in": "r²SCAN", "before_relaxation": {"source": "a calculated one from the Materials Project", "space_group": "Amm2", "cell": {"a": 7.57, "b": 4.774, "c": 8.139}, "sites": [["Mo", "4c", 0.1829, 0, 0], ["Mo", "4c", 0.3109, 0, 0.328], ["Ni", "2a", 0, 0, 0.4953], ["Ni", "2b", 0.5, 0, 0.8467], ["Ni", "4c", 0.259, 0, 0.6583], ["Ni", "4d", 0, 0.246, 0.2498], ["Si", "4e", 0.5, 0.2466, 0.0825]]}}, "values": {"formation_energy_eV_per_atom": -0.26, "energy_above_hull_meV_per_atom": 91, "cohesive_energy_eV_per_atom": 5.24, "band_gap_eV": 0.0, "states_at_fermi_level_per_eV_per_atom": 0.71, "unenhanced_sommerfeld_coefficient_mJ_per_K2_per_mol_of_atoms": 1.68, "density_g_per_cm3": 9.1, "volume_Å3_per_atom": 12.04, "magnetic_order": "ferromagnetic", "kind_of_order_is_decided_in_this_method": false, "net_moment_μB_per_formula_unit": 0.63, "dimensions_of_bonding": 3, "is_polar": true, "nearest_neighbours_Å": {"Ni–Si": 2.24, "Ni–Ni": 2.31, "Mo–Ni": 2.69}, "neighbours": {"Mo1": "10 Ni at 2.69 to 2.81 Å, 2 Si at 2.75 Å and 4 Mo (1 at 2.76, 1 at 2.82 and 2 at 2.91 Å)", "Mo2": "8 Ni (3 at 2.70, 1 at 2.71 and 4 at 2.77 Å), 4 Si (2 at 2.70 and 2 at 2.78 Å) and 4 Mo (1 at 2.82, 1 at 2.85 and 2 at 2.91 Å)", "Ni1": "6 Ni (2 at 2.31, 2 at 2.36 and 2 at 2.38 Å) and 6 Mo (2 at 2.71 and 4 at 2.75 Å) [icosahedron]", "Ni2": "4 Si (2 at 2.24 and 2 at 2.44 Å), 2 Ni at 2.37 Å and 6 Mo (2 at 2.69 and 4 at 2.77 Å) [icosahedron]", "Ni3": "2 Si at 2.26 Å, 4 Ni (1 at 2.36, 1 at 2.37 and 2 at 2.40 Å) and 6 Mo at 2.70 to 2.81 Å [icosahedron]", "Ni4": "6 Ni at 2.31 to 2.40 Å and 6 Mo (2 at 2.70, 2 at 2.71 and 2 at 2.73 Å) [icosahedron]", "Si": "4 Ni (1 at 2.24, 2 at 2.26 and 1 at 2.44 Å), 2 Si at 2.34 and 2.40 Å and 6 Mo (2 at 2.70, 2 at 2.75 and 2 at 2.78 Å) [icosahedron]"}, "lowest_mixture_of_other_formulas": [{"formula": "Ni3Si", "space_group": "Pm-3m", "share_of_atoms": 0.667, "formation_energy_eV_per_atom": -0.437, "structure_is_from": "the Materials Project"}, {"formula": "Mo", "share_of_atoms": 0.333}], "energy_above_that_mixture_meV_per_atom": 32}, "notes_on_the_results": {"notes": ["Another state ties with parallel spins, which are shown by convention.", "The crystal lies 91 meV per atom above another structure of this formula, one from our own calculations in space group R-3m. That structure has a formation energy of −0.351 eV per atom and 12.0 Å³ per atom, and is listed with 6 atoms in its primitive cell. On its own mesh of k-points, that structure's gap is zero in r²SCAN.", "The magnetic order is undecided, since the lowest states are too close to rank with confidence. DFT often gives a metal weak moments that the real one lacks, so this one's may not be real."]}, "run_times": {"relaxation_and_ground_state": ["The learned potential PET-OMat, first guess at the structure, which DFT may not use (12 atoms): 9 s on 4 vCPUs (Intel Xeon).", "r²SCAN single point, 4 runs (12 atoms): from 19 s (256 k-points, light settings) to 39 s (256 k-points, spin-polarised, light settings) on 4 vCPUs (Intel Xeon), summing to 2.2 min.", "r²SCAN single point, 8 runs (spin-polarised): from 31 s (12 atoms, 256 k-points, light settings) to 2.1 min (24 atoms, 128 k-points, light settings) on 16 vCPUs (Intel Xeon), summing to 9.4 min.", "r²SCAN relaxation (12 atoms, 288 k-points, spin-polarised, 5 steps): 19 s on 16 vCPUs (AMD EPYC).", "r²SCAN single point, 2 runs (24 atoms, 128 k-points, spin-polarised, light settings): 3.3 to 3.8 min each on 16 vCPUs (Intel Xeon).", "r²SCAN single point with band energies (12 atoms, 576 k-points, bands at 246 k-points, spin-polarised): 60 s on 16 vCPUs (Intel Xeon).", "Together these used 4.9 vCPU-hours."]}}